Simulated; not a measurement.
{"formula": "RbTlMnBr6", "space_group": "P-31c", "property": "magnetic ordering temperature, exchange couplings and magnons", "method": {"name": "r²SCAN+U+rVV10 (U = 1.7 eV on Mn) fit to collinear orders' energies, with a classical Monte Carlo", "program": "The DFT code and UppASD 6.0.2", "known_error": "On oxides and fluorides with a U it was mostly too low, and came within a quarter of the measured ordering temperature for 7 of 9 in our first test but only 1 of 11 in a second, where it gave 0.1 to 2 times the measured one, and it was far too high for a ferromagnetic iodide."}, "notes": ["The couplings are from the energies of collinear orders, with the relaxed crystal held. 9 runs were made, in cells of up to 36 atoms. The k-meshes have 24 to 48 points.", "The Curie–Weiss temperature is much rougher than an ordering temperature, and can have the wrong sign where couplings compete.", "A coupling's neighbours are the number of such pairs that an atom of its first site has, on average.", "With the same couplings, quantum spins S would have mean-field and Curie–Weiss temperatures (S + 1)/S times as large as these classical ones.", "With a U the couplings and magnons may still be too strong. Classical spins order too low, which can hide that in the temperature.", "The values leave out spin–orbit coupling.", "The remaining notes are on the crystal's structure and ground state.", "In our tests on five chlorides and bromides, the gap in r²SCAN with a U was up to 1.5 eV too narrow.", "r²SCAN+U+rVV10 can choose the wrong magnetic order, or give one to a crystal that really has none."], "values": {"curie_temperature_K": 60, "mean_field_temperature_K": 83, "curie_weiss_temperature_K": 83, "model_keeps_the_order": true, "magnon_bandwidth_meV": 29, "spin_wave_stiffness_meV_Å2": 109, "exchange_stiffness_pJ_per_m": 0.42, "mean_spins_with_what_they_induce_μB": {"Mn": 3.0}, "chief_couplings": [{"pair": "Mn–Mn", "distance_Å": 7.32, "neighbours": 6, "J_meV": 3.6}, {"pair": "Mn–Mn", "distance_Å": 7.99, "neighbours": 6, "J_meV": -0.04}]}, "structure": {"cell": {"a": 7.985, "c": 11.379}, "sites": [["Rb", "2b", 0, 0, 0], ["Tl", "2c", "1/3", "2/3", 0.25], ["Mn", "2d", "2/3", "1/3", 0.25], ["Br", "12i", 0.0775, 0.4146, 0.6246]], "relaxed_in": "r²SCAN+U+rVV10 (U = 1.7 eV on Mn)", "starting_structure": "a calculated one from the Alexandria database"}, "ground_state": {"method": "r²SCAN+U+rVV10", "program": "dft", "energy_above_hull_meV_per_atom": 186, "magnetic_order": "ferromagnetic"}, "notes_on_the_results": {"notes": ["They are fitted to E = −Σ J e·e over pairs of unit vectors, so a positive J favours parallel spins. There are 2 couplings, out to 8.0 Å, which take in those of longer bonds. The fit misses the energies by 0.06 meV per spin, where those energies span 22 meV per spin.", "All of one atom's couplings add up to: Mn +21.4 meV.", "In the model this order is stable against every small turn, so no spiral, canting or other order lies lower.", "The magnons are from linear spin-wave theory without anisotropy. Their stiffness is the geometric mean of three principal values that run from 74 to 230 meV Å²."]}, "run_times": {"this_property": ["r²SCAN+U+rVV10 single point, 9 runs (spin-polarised): from 9 s (18 atoms, 48 k-points) to 43 s (36 atoms, 24 k-points) on 16 vCPUs (Intel Xeon), summing to 4.0 min.", "UppASD, classical Heisenberg Monte Carlo temperature scan with the model's ground state and spin waves (2 spins and 12 couplings per cell, supercells of some thousands of spins): 28 s on 16 vCPUs (AMD EPYC).", "Together these used 72 vCPU-minutes."]}}